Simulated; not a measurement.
{"formula": "SrSn5Cl12", "space_group": "C2/m", "property": "Mössbauer parameters", "of": {"nucleus": "119Sn"}, "method": {"name": "r²SCAN+rVV10", "program": "dft", "known_error": "In our tests its isomer shifts missed 27 measured ones by 0.12 mm/s on average, and its splittings were typically a quarter off, and too large for tin(II)."}, "notes": ["The parameters are for atoms at rest. Velocities are for the γ ray of 23.87 keV. The splitting has the sign of eQVzz, for the excited level's tabulated quadrupole moment Q of −132 mb (Stone, IAEA, INDC(NDS)-0833, 2021). A site's number counts its element's sites in the structure's order.", "The isomer shift is against CaSnO₃ or SnO₂, from the density at the nucleus by a straight line that is fitted to the measured shifts of 27 sites. How well it ranks similar crystals hasn't been tested.", "Spin–orbit coupling is left out, which can move the gradients at and beside Sn. In our tests it moved some heavy elements' by next to nothing, and Bi's in Bi₂Se₃ by over half.", "The remaining notes are on the crystal's structure and ground state.", "The gap of a halide in r²SCAN+rVV10 is typically 25 to 35% too narrow, by our tests."], "structure": {"cell": {"a": 7.488, "b": 12.969, "c": 11.174, "beta": 102.92}, "sites": [["Sr", "2a", 0, 0, 0], ["Sn", "2d", 0, 0.5, 0.5], ["Sn", "4g", 0, 0.3333, 0], ["Sn", "4h", 0, 0.1671, 0.5], ["Cl", "4i", 0.1242, 0, 0.3684], ["Cl", "4i", 0.2937, 0, 0.8702], ["Cl", "8j", 0.1229, 0.3326, 0.3707], ["Cl", "8j", 0.2116, 0.1686, 0.1294]], "relaxed_in": "r²SCAN+rVV10", "starting_structure": "a calculated one from the Alexandria database"}, "values": {"sites": {"Sn1": {"isomer_shift_mm_per_s": 4.41, "quadrupole_splitting_mm_per_s": -0.41, "Vzz_1e21_V_per_m2": 4.91, "asymmetry": 0.01, "Vzz_axis": "at 59° to its shortest bond (to Cl)"}, "Sn2": {"isomer_shift_mm_per_s": 4.39, "quadrupole_splitting_mm_per_s": -0.39, "Vzz_1e21_V_per_m2": 4.72, "asymmetry": 0.0, "Vzz_axis": "at 60° to its shortest bond (to Cl)"}, "Sn3": {"isomer_shift_mm_per_s": 4.41, "quadrupole_splitting_mm_per_s": -0.41, "Vzz_1e21_V_per_m2": 4.92, "asymmetry": 0.01, "Vzz_axis": "at 61° to its shortest bond (to Cl)"}}, "mean_isomer_shift_mm_per_s": 4.4}, "ground_state": {"method": "r²SCAN+rVV10", "program": "dft", "energy_above_hull_meV_per_atom": 98, "magnetic_order": "none"}, "notes_on_the_results": {"notes": ["By Löwdin's projections, Sn1's valence shell holds 1.98 s and 1.26 p electrons, of which the p orbital along the axis of Vzz holds 0.37 electrons, and the two across it 0.44 each on average; Sn2's valence shell holds 1.96 s and 1.27 p electrons, of which the p orbital along the axis of Vzz holds 0.38 electrons, and the two across it 0.44 each on average; Sn3's valence shell holds 1.98 s and 1.26 p electrons, of which the p orbital along the axis of Vzz holds 0.37 electrons, and the two across it 0.44 each on average. These counts move charge from anions to cations, so they compare only between sites with like neighbours, and to about 0.03 electron. In our tests an imbalance of under 0.2 electron followed the gradient poorly. In a few test crystals an s electron was worth about +3.6 mm/s of shift, and a p electron −0.4."]}, "run_times": {"this_property": ["r²SCAN+rVV10 single point with electric field gradients (18 atoms, 81 k-points): 6 s on 16 vCPUs (AMD EPYC).", "r²SCAN+rVV10 single point (18 atoms, 81 k-points): 23 s on 16 vCPUs (Intel Xeon).", "Together these used 7.7 vCPU-minutes."]}}